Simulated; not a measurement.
{"formula": "SrMgPdSn2", "space_group": "I-4m2", "property": "electric field gradients and quadrupole couplings", "method": {"name": "r²SCAN", "program": "our DFT code", "known_error": "In our tests on 74 crystals, 83 quadrupole couplings of various elements lay typically 10% from the measured ones, and within 25% four times in five, though small ones can be far off."}, "notes": ["The gradients are for atoms at rest. Vzz is the tensor's principal value of largest size. A coupling is the size of eQVzz/h, for the isotope's tabulated quadrupole moment Q (Stone, IAEA, INDC(NDS)-0833, 2021).", "Spin–orbit coupling is left out, which can move the gradients at and beside Sn. In our tests it moved some heavy elements' by next to nothing, and Bi's in Bi₂Se₃ by over half.", "The gradient at Pd is what is left of large parts that cancel. In our repeats of gradients over 0.3 × 10²¹ V/m² that passed our other checks, our DFT code's and VASP's sizes differed by over a quarter at 3 of 36 sites of Pd and 12 of 55 of Pt."], "caution": "Some of these results are doubtful; see the notes after them.", "structure": {"cell": {"a": 4.549, "c": 12.096}, "sites": [["Sr", "2a", 0, 0, 0], ["Mg", "2c", 0, 0.5, 0.25], ["Pd", "2d", 0, 0.5, 0.75], ["Sn", "4e", 0, 0, 0.382]], "relaxed_in": "r²SCAN", "starting_structure": "a calculated one from the Alexandria database"}, "values": {"sites": {"Sr": {"Vzz_1e21_V_per_m2": 1.25, "asymmetry": 0.0, "isotope": "87Sr", "quadrupole_coupling_size_MHz": 9.25, "highest_NQR_line_MHz": 1.54}, "Mg": {"Vzz_1e21_V_per_m2": -0.31, "asymmetry": 0.0, "Vzz_axis": "along c", "isotope": "25Mg", "quadrupole_coupling_size_MHz": 1.51, "highest_NQR_line_MHz": 0.452}, "Pd": {"Vzz_1e21_V_per_m2": 0.24, "asymmetry": 0.0, "isotope": "105Pd", "quadrupole_coupling_size_MHz": 3.87, "highest_NQR_line_MHz": 1.16}, "Sn": {"Vzz_1e21_V_per_m2": -10.9, "asymmetry": 0.49}}}, "ground_state": {"method": "r²SCAN", "program": "our DFT code", "energy_above_hull_meV_per_atom": 58, "magnetic_order": "none"}, "notes_on_the_results": {"notes": ["At Sr, Pd and Sn, a coarser mesh of k-points may change the gradient by up to a quarter, or by 0.04 × 10²¹ V/m² where it is small."]}, "run_times": {"this_property": ["Our DFT code, r²SCAN single point with electric field gradients, 2 runs (5 atoms): 25 s (1,600 k-points) and 54 s (3,200 k-points) on 4 vCPUs (Intel Xeon)."]}}